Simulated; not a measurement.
{"material": "amorphous Ta₄₈Ti₂₇La₂₅ oxide", "nominal_atomic_percent": {"La": 8.03, "O": 67.9, "Ta": 15.41, "Ti": 8.67}, "how_its_cells_were_made": "The learned potential PET-MAD-S 1.6 cooled 6 melts of about 102 atoms (starting temperature 4000 to 4400 K) at 88 to 97 K/ps, with its pressure corrected to DFT's, to 45% of their starting temperature, and then to 300 K in a few ps. VASP, in r²SCAN+rVV10 without spin, then relaxed each glass's atoms and volume at 0 K. Springs kept the hot anions from pairing. So fast a quench leaves more disorder than a real glass has, and the composition may really crystallise or unmix.", "cell": "Number 1 of 6. One cell's values scatter about the glass's.", "atoms_in_the_cell": {"La": 8, "O": 70, "Ta": 16, "Ti": 9}, "structure": {"method": "A learned potential's quench, last relaxed in r²SCAN+rVV10 by our DFT code.", "cubic_cell_side_angstrom": 11.401, "positions_angstrom": {"La": [[8.49, 8.46, 5.92], [5.07, 6.54, 0.28], [11.1, 4.62, 3.38], [11.13, 0.76, 9.35], [9.07, 4.26, 0.07], [2.03, 7.3, 5.53], [2.96, 10.72, 7.59], [5.69, 6.31, 4.23]], "O": [[0.03, 1.03, 6.73], [3.37, 2.64, 3.11], [2.05, 5.48, 3.46], [0.92, 7.2, 7.71], [1.75, 8.86, 3.48], [0.97, 9.58, 6.48], [10.26, 10.87, 2.47], [0.21, 5.71, 5.64], [0.45, 9.24, 1.02], [3.3, 11.07, 3.26], [9.26, 1.93, 8.29], [0.05, 5.22, 9.23], [8.05, 2.06, 0.63], [6.81, 0.57, 7.46], [6.78, 6.78, 2.12], [10.96, 5.67, 0.58], [1.65, 1.24, 10.93], [1.96, 1.53, 8.3], [2.88, 3.79, 6.95], [2.89, 5.28, 0.52], [3.72, 8.21, 1.4], [9.86, 7.25, 7.52], [5.49, 3.26, 7.94], [4.24, 0.54, 9.27], [10.44, 9.27, 4.69], [0.06, 3.45, 7.14], [6.29, 8.58, 0.02], [1.25, 6.93, 10.85], [5.78, 2.11, 2.05], [7.87, 3.96, 9.4], [4.59, 4.1, 4.94], [3.29, 8.51, 7.15], [5.81, 1.52, 4.83], [0.96, 10.15, 8.99], [7.12, 10.4, 5.13], [7.55, 10.35, 9.79], [6.36, 7.77, 6.41], [2.31, 3.75, 9.87], [6.58, 1.56, 9.91], [0.7, 11.2, 4.29], [4.32, 2.51, 11.21], [8.97, 7.8, 0.56], [6.53, 5.06, 6.32], [10.23, 2.45, 2.1], [6.5, 4.35, 0.28], [9.29, 0.66, 5.66], [1.15, 2.68, 4.66], [9.67, 3.41, 4.85], [10.65, 7.64, 2.52], [5.12, 6.91, 9.26], [9.08, 5.3, 2.24], [7.8, 2.65, 6.39], [8.13, 8.69, 3.41], [1.27, 1.15, 2.14], [10.42, 0.75, 0.2], [7.89, 10.63, 1.27], [4.71, 5.0, 2.42], [8.37, 6.28, 4.61], [2.72, 0.99, 5.76], [10.03, 9.93, 7.36], [9.27, 4.67, 7.02], [4.17, 6.21, 6.61], [4.06, 7.97, 4.31], [11.2, 3.24, 10.86], [10.55, 8.4, 9.97], [7.97, 0.71, 3.36], [5.56, 9.78, 2.83], [5.28, 9.7, 8.24], [1.22, 3.73, 1.43], [6.98, 3.91, 3.95]], "Ta": [[10.93, 5.63, 7.43], [3.7, 9.17, 2.92], [9.11, 0.85, 1.8], [1.12, 4.93, 10.9], [3.0, 1.98, 9.95], [6.17, 2.57, 0.31], [7.22, 2.62, 8.39], [1.67, 2.48, 6.51], [11.31, 8.75, 8.2], [11.11, 7.68, 0.27], [2.95, 4.42, 2.28], [2.18, 1.09, 3.75], [8.08, 4.57, 5.4], [11.38, 9.4, 2.95], [9.88, 2.35, 6.52], [4.96, 7.79, 7.67]], "Ti": [[0.28, 2.03, 0.87], [5.44, 2.86, 3.73], [8.52, 7.02, 2.37], [7.79, 9.3, 11.31], [4.66, 4.42, 6.7], [6.12, 11.17, 8.96], [7.24, 10.22, 3.15], [11.09, 10.7, 5.77], [7.37, 0.73, 5.51]]}}, "density": {"method": "The volume that VASP's r²SCAN+rVV10 gave after the learned potential's quench.", "known_error": "It was 4% from the measured density (root mean square) in 45 oxide glasses and dense films.", "g_per_cm3": 6.23}, "thermal_conductivity": {"method": "Calculated by the harmonic theory of Allen and Feldman, in r²SCAN+rVV10 without spin, by our plane-wave PAW DFT code. That relaxed the cell's atoms again at its volume, to 0.003 eV/Å, and found its force constants by perturbation theory, at 500 eV and Γ. They were interpolated to 4×4×4 wavevectors, with the long-ranged forces of the Born charges. A mode's diffusivity sums its couplings to the others by the heat flux, and we gave that sum's delta function a Gaussian's standard deviation of 1 meV, which is four spacings of the lower half of the modes. The modes have Bose–Einstein statistics, and the structure is frozen at every temperature. Anharmonicity, the long free paths of sound waves, any electrons' heat and a film's interfaces are left out.", "known_error": "It usually reads low, and it failed its check on films. For about 55 bulk oxide glasses at room temperature, it gave a median 0.8 of the measured value, and 0.65 to 1.1 for eight in ten. About a quarter of those were measured as diffusivities, which we multiplied by our own heat capacities. For 19 oxide and nitride films the median was 0.8 too, but that range was 0.5 to 1.6, and it predicted the changes between one laboratory's films no better than assuming none. In–Zn and In–Ga–Zn oxides read 0.45 to 0.75, and no oxide of Hf or Zr could be checked. Other temperatures are nearly unchecked, and the cold values can be much lower still, as Si₃N₄'s was at 100 K.", "at_300_k_w_per_m_k": 0.716, "along_x_y_and_z_at_300_k_w_per_m_k": [0.753, 0.691, 0.704], "by_temperature_w_per_m_k": {"100 K": 0.356, "150 K": 0.491, "200 K": 0.591, "250 K": 0.663, "300 K": 0.716, "400 K": 0.783, "500 K": 0.821, "600 K": 0.844}}, "dielectric_response": {"method": "Perturbation theory in r²SCAN+rVV10 by our DFT code, on a shifted 2×2×2 mesh, with the ions' part from the harmonic modes at Γ. One soft mode can dominate that part in a cell.", "known_error": "These weren't themselves checked against measurements. In 356 oxide cells both constants were a median 2% above those of a method in VASP, whose static constant erred by about 25% against measured oxides. That one was 1.6 to 1.8 times too high for five of nine films with much La or Zr, and only 0.4 to 0.6 of the four highest measured constants, those of Nb₂O₅, SrTa₂O₆, LaLuO₃ and a bismuth borate.", "electronic_dielectric_constant": 4.31, "static_dielectric_constant": 23.7, "mean_born_charges_e": {"La": 4.39, "O": -2.51, "Ta": 5.99, "Ti": 4.98}}, "run_times": ["r²SCAN+rVV10 relaxation, perturbation theory with a field and Allen–Feldman sums in our DFT code (103 atoms): 782 s on 16 vCPUs (AMD EPYC)."]}